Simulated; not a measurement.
{"formula": "Ba3Pd2Sb4", "space_group": "C2/m", "property": "plasma frequency and Fermi velocity", "method": {"name": "r²SCAN+rVV10", "program": "The DFT code and BoltzTraP2 26.3.1", "known_error": "In our tests on 28 metals, its plasma frequencies missed the measured ones by 13% in the median and were mostly too high, most of all in the magnets Fe and FeSn, at 1.7 and 2.6 times the measured."}, "notes": ["BoltzTraP2 interpolated the bands from 1640 irreducible k-points. The sums over the Fermi surface are at 300 K, without spin–orbit coupling. The plasma frequency is Drude's, unscreened. All electrons are taken to have one mean free path λ, which isn't calculated. Correlations that make electrons heavier are left out."], "structure": {"cell": {"a": 12.624, "b": 4.815, "c": 9.329, "beta": 97.74}, "sites": [["Ba", "2a", 0, 0, 0], ["Ba", "4i", 0.3413, 0, 0.3382], ["Pd", "4i", 0.3938, 0, 0.7126], ["Sb", "4i", 0.0645, 0, 0.3805], ["Sb", "4i", 0.2843, 0, 0.9288]], "relaxed_in": "r²SCAN+rVV10", "starting_structure": "a calculated one from the Alexandria database"}, "values": {"plasma_frequency_eV": 1.83, "rms_fermi_velocity_1e5_m_per_s": 3.31, "resistivity_times_mean_free_path_1e-16_ohm_m2": 55.6, "lowest_plasma_frequency_eV": 1.29, "highest_plasma_frequency_eV": 2.14, "resistivity_times_mean_free_path_along_best_axis_1e-16_ohm_m2": 44.7, "resistivity_times_mean_free_path_along_worst_axis_1e-16_ohm_m2": 80.2}, "ground_state": {"method": "r²SCAN+rVV10", "program": "dft", "energy_above_hull_meV_per_atom": 14, "magnetic_order": "none"}, "notes_on_the_results": {"notes": ["The plasma frequency is 2.14 eV along b, 1.94 at 7° from [10−1] and 1.29 at 11° from [101], with a root mean square of 1.83. On their own k-mesh, these sums have 0.36 states per eV and atom at the Fermi level.", "The resistivity times λ is 44.7 × 10⁻¹⁶ Ω m² along b, 52.2 at 2° from [10−1] and 80.2 at 19° from [101], with a harmonic mean of 55.6."]}, "run_times": {"this_property": ["r²SCAN+rVV10 single point with band energies, 7 runs (9 atoms, 192 k-points): from 11 s (bands at 218 k-points) to 47 s (bands at 1,640 k-points) on 16 vCPUs (AMD EPYC), summing to 3.0 min.", "BoltzTraP2, band interpolation and Boltzmann transport, 4 runs (9 atoms, 3 bands): from 2 s (85 irreducible k-points) to 10 s (1,640 irreducible k-points) on 4 vCPUs (Intel Xeon), summing to 19 s.", "Together these used 50 vCPU-minutes."]}}